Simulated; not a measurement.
{"series": "XPS shifts: oxygen vacancies in amorphous In–Ga oxide (In:Ga = 1:2)", "what_changes": "the site", "about": "These values are gathered from the members' own records, and the series may have further members that aren't given here. A pair of members is compared in the methods that have both. The methods disagree on it if two put it in opposite orders, each by more than any stated margin, and it's otherwise too close to tell if one is within that margin. Signs are counted likewise. A percentage is null where the mean size is within the margin. Agreement between methods doesn't show that they're right.", "quantities": [{"quantity": "the change from the perfect film in the mean initial-state shift of the O within 4 Å of the defect at charge 0, in eV", "methods_and_checks": ["Plane-wave PAW DFT in VASP 6.6.1, with the potentials In_d, Ga_d_GW, Zn, O and H, at 450 eV, in a periodic amorphous cell of about 72 metal atoms, made self-consistent at the one k-point (¼, ¼, ¼). Each run begins with a rough one in PBEsol, which in a charged cell gives a BRMIX warning, as it starts from neutral atoms. Every run is a single point at a structure that r²SCAN relaxed in our DFT code, in a cell that a learned potential had quenched. A defect's structure is a minimum from a search about one site. It needn't be the lowest there, nor its charge the stable one. The cell has one defect for about 100 O, and a uniform background cancels any charge. Its O are matched to the perfect film's by the least movement, which also names any vacant site, and a distance from the defect is from the nearest of that site and its H. r²SCAN and LAK are meta-GGAs, and HSE06 is a screened hybrid. A shift is a core electron's binding energy, as XPS sees it, less its element's mean in the perfect cell. An initial-state shift has no hole, and is that of the depth of r²SCAN's 1s level, for the metals too. A shift with the hole comes from the cost in total energy of taking an electron from one atom's O 1s, In 3d, Ga 2p or Zn 2p shell and out of the cell, while the valence electrons relax, without spin, and the atoms and the other core electrons are held. That cost less the 1s level's depth is set against its mean over eight O, or two atoms of that metal, drawn at random from the perfect cell, and the difference is added to the initial-state shift. A defect's cell is aligned with the perfect one on the levels of the half of the atoms that lie furthest from the defect. The atoms described are any hydroxyl's O, the nearest metal to any H on metal and, where electrons are trapped, the nearby metal or pair of metals whose spheres gain most s electrons in r²SCAN. Beside an H, those must also match the metals that hold the electrons in our DFT code. If that leaves no O or no metal, the most changed one is added, which is that within 4 Å whose 1s level the defect moves most, up or down. In, Ga and Zn count as bonded to O within 2.65, 2.35 and 2.5 Å, and to H within 2.45, 2.2 and 2.25, and H to O within 1.3. An initial-state shift can have the wrong sign beside a defect: in our first 450 or so defects, r²SCAN's hole added 0.4 to 1.0 eV at a hydroxyl, and took 0.3 to 1.0 eV from a metal with trapped electrons, 0.2 ± 0.1 from a hydride's metal and 0.1 ± 0.2 from an O beside a vacancy. Beside a charged defect that was alone, with no free carriers, the shifts would be roughly 0.2 eV higher for each positive charge and lower for each negative one, which can be 100% of them, and that isn't added. The few drawn atoms leave the zero of the shifts with a hole unsure by about 0.04 eV, or 8% of a shift of 0.5 eV. In five defects' cells, a cutoff of 600 eV or four k-points moved r²SCAN's shifts by at most 0.01 eV, or 2% of their mean size. Between gases, such shifts were within about 5% of those of PySCF with all electrons, though each metal had only two or three gases. No larger cell was tried, and no second code has repeated a film. Against hydroxyls' measured O 1s shifts in eight crystalline hydroxides and oxyhydroxides, r²SCAN's were 14% (0.16 eV) off on average, mostly too small, which passes our bar of 25%. LAK's and HSE06's were 12% off. In amorphous InGaZnO₄, ZnGa₂O₄ and ZnAl₂O₄, seven separations of O 1s from a metal's line, less the same in that metal's own oxide, were 92% (0.23 eV) off in r²SCAN, which misses that bar, though the sources themselves scatter by 0.1 to 0.3 eV. The shifts of metal–metal bonds in GaSe and InSe had the right sign and were 33% too small, but are too few for a test. No shift at a vacancy or a hydride was checked."], "members": [{"member": "cell 1, site 135", "r²SCAN": 0.05}, {"member": "cell 1, site 140", "note": "Its form leaves a lasting rearrangement of the film.", "r²SCAN": -0.01}, {"member": "cell 1, site 152", "r²SCAN": -0.01}, {"member": "cell 1, site 152, from a later search", "r²SCAN": 0.05}, {"member": "cell 1, site 165", "r²SCAN": -0.02}, {"member": "cell 2, site 131", "r²SCAN": 0.04}, {"member": "cell 2, site 159", "r²SCAN": -0.09}, {"member": "cell 2, site 164", "r²SCAN": -0.08}, {"member": "cell 2, site 166", "r²SCAN": 0.11}, {"member": "cell 3, site 121"}, {"member": "cell 3, site 164", "r²SCAN": 0.05}, {"member": "cell 3, site 88", "r²SCAN": 0.18}, {"member": "cell 3, site 99", "r²SCAN": -0.24}, {"member": "cell 4, site 100", "r²SCAN": 0.08}, {"member": "cell 4, site 116", "r²SCAN": -0.06}, {"member": "cell 4, site 120", "r²SCAN": -0.01}, {"member": "cell 4, site 93", "note": "Its form leaves a lasting rearrangement of the film.", "r²SCAN": -0.11}, {"member": "cell 5, site 73", "r²SCAN": 0.04}, {"member": "cell 5, site 80", "r²SCAN": 0.02}, {"member": "cell 5, site 87", "r²SCAN": 0.04}, {"member": "cell 5, site 92", "r²SCAN": 0.05}, {"member": "cell 6, site 135", "r²SCAN": -0.15}, {"member": "cell 6, site 160", "r²SCAN": -0.01}, {"member": "cell 6, site 169", "note": "Its form leaves a lasting rearrangement of the film.", "r²SCAN": 0.16}, {"member": "cell 6, site 92", "r²SCAN": -0.02}, {"member": "cell 7, site 105", "r²SCAN": 0.02}, {"member": "cell 7, site 124", "r²SCAN": 0.16}, {"member": "cell 7, site 131", "r²SCAN": -0.07}, {"member": "cell 7, site 89", "note": "Its form leaves a lasting rearrangement of the film.", "r²SCAN": -0.01}, {"member": "cell 8, site 115", "r²SCAN": 0.05}, {"member": "cell 8, site 147", "note": "Its form is shallow in r²SCAN, and may ionise in a larger cell.", "r²SCAN": 0.04}, {"member": "cell 8, site 72", "r²SCAN": -0.02}, {"member": "cell 8, site 95", "r²SCAN": -0.07}]}, {"quantity": "the change from the perfect film in the number of the cell's O with an initial-state shift of over +0.8 eV at charge 0", "methods_and_checks": ["Plane-wave PAW DFT in VASP 6.6.1, with the potentials In_d, Ga_d_GW, Zn, O and H, at 450 eV, in a periodic amorphous cell of about 72 metal atoms, made self-consistent at the one k-point (¼, ¼, ¼). Each run begins with a rough one in PBEsol, which in a charged cell gives a BRMIX warning, as it starts from neutral atoms. Every run is a single point at a structure that r²SCAN relaxed in our DFT code, in a cell that a learned potential had quenched. A defect's structure is a minimum from a search about one site. It needn't be the lowest there, nor its charge the stable one. The cell has one defect for about 100 O, and a uniform background cancels any charge. Its O are matched to the perfect film's by the least movement, which also names any vacant site, and a distance from the defect is from the nearest of that site and its H. r²SCAN and LAK are meta-GGAs, and HSE06 is a screened hybrid. A shift is a core electron's binding energy, as XPS sees it, less its element's mean in the perfect cell. An initial-state shift has no hole, and is that of the depth of r²SCAN's 1s level, for the metals too. A shift with the hole comes from the cost in total energy of taking an electron from one atom's O 1s, In 3d, Ga 2p or Zn 2p shell and out of the cell, while the valence electrons relax, without spin, and the atoms and the other core electrons are held. That cost less the 1s level's depth is set against its mean over eight O, or two atoms of that metal, drawn at random from the perfect cell, and the difference is added to the initial-state shift. A defect's cell is aligned with the perfect one on the levels of the half of the atoms that lie furthest from the defect. The atoms described are any hydroxyl's O, the nearest metal to any H on metal and, where electrons are trapped, the nearby metal or pair of metals whose spheres gain most s electrons in r²SCAN. Beside an H, those must also match the metals that hold the electrons in our DFT code. If that leaves no O or no metal, the most changed one is added, which is that within 4 Å whose 1s level the defect moves most, up or down. In, Ga and Zn count as bonded to O within 2.65, 2.35 and 2.5 Å, and to H within 2.45, 2.2 and 2.25, and H to O within 1.3. An initial-state shift can have the wrong sign beside a defect: in our first 450 or so defects, r²SCAN's hole added 0.4 to 1.0 eV at a hydroxyl, and took 0.3 to 1.0 eV from a metal with trapped electrons, 0.2 ± 0.1 from a hydride's metal and 0.1 ± 0.2 from an O beside a vacancy. Beside a charged defect that was alone, with no free carriers, the shifts would be roughly 0.2 eV higher for each positive charge and lower for each negative one, which can be 100% of them, and that isn't added. The few drawn atoms leave the zero of the shifts with a hole unsure by about 0.04 eV, or 8% of a shift of 0.5 eV. In five defects' cells, a cutoff of 600 eV or four k-points moved r²SCAN's shifts by at most 0.01 eV, or 2% of their mean size. Between gases, such shifts were within about 5% of those of PySCF with all electrons, though each metal had only two or three gases. No larger cell was tried, and no second code has repeated a film. Against hydroxyls' measured O 1s shifts in eight crystalline hydroxides and oxyhydroxides, r²SCAN's were 14% (0.16 eV) off on average, mostly too small, which passes our bar of 25%. LAK's and HSE06's were 12% off. In amorphous InGaZnO₄, ZnGa₂O₄ and ZnAl₂O₄, seven separations of O 1s from a metal's line, less the same in that metal's own oxide, were 92% (0.23 eV) off in r²SCAN, which misses that bar, though the sources themselves scatter by 0.1 to 0.3 eV. The shifts of metal–metal bonds in GaSe and InSe had the right sign and were 33% too small, but are too few for a test. No shift at a vacancy or a hydride was checked."], "members": [{"member": "cell 1, site 135", "r²SCAN": 2.0}, {"member": "cell 1, site 140", "note": "Its form leaves a lasting rearrangement of the film.", "r²SCAN": 0.0}, {"member": "cell 1, site 152", "r²SCAN": 3.0}, {"member": "cell 1, site 152, from a later search", "r²SCAN": 2.0}, {"member": "cell 1, site 165", "r²SCAN": 0.0}, {"member": "cell 2, site 131", "r²SCAN": 1.0}, {"member": "cell 2, site 159", "r²SCAN": 1.0}, {"member": "cell 2, site 164", "r²SCAN": 1.0}, {"member": "cell 2, site 166", "r²SCAN": 1.0}, {"member": "cell 3, site 121", "r²SCAN": 1.0}, {"member": "cell 3, site 164", "r²SCAN": 0.0}, {"member": "cell 3, site 88", "r²SCAN": 1.0}, {"member": "cell 3, site 99", "r²SCAN": 0.0}, {"member": "cell 4, site 100", "r²SCAN": 1.0}, {"member": "cell 4, site 116", "r²SCAN": -1.0}, {"member": "cell 4, site 120", "r²SCAN": -1.0}, {"member": "cell 4, site 93", "note": "Its form leaves a lasting rearrangement of the film.", "r²SCAN": 1.0}, {"member": "cell 5, site 73", "r²SCAN": 1.0}, {"member": "cell 5, site 80", "r²SCAN": -2.0}, {"member": "cell 5, site 87", "r²SCAN": -2.0}, {"member": "cell 5, site 92", "r²SCAN": 0.0}, {"member": "cell 6, site 135", "r²SCAN": 0.0}, {"member": "cell 6, site 160", "r²SCAN": 0.0}, {"member": "cell 6, site 169", "note": "Its form leaves a lasting rearrangement of the film.", "r²SCAN": 0.0}, {"member": "cell 6, site 92", "r²SCAN": -1.0}, {"member": "cell 7, site 105", "r²SCAN": -1.0}, {"member": "cell 7, site 124", "r²SCAN": 1.0}, {"member": "cell 7, site 131", "r²SCAN": 1.0}, {"member": "cell 7, site 89", "note": "Its form leaves a lasting rearrangement of the film.", "r²SCAN": 0.0}, {"member": "cell 8, site 115", "r²SCAN": 0.0}, {"member": "cell 8, site 147", "note": "Its form is shallow in r²SCAN, and may ionise in a larger cell.", "r²SCAN": 0.0}, {"member": "cell 8, site 72", "r²SCAN": 0.0}, {"member": "cell 8, site 95", "r²SCAN": 0.0}]}, {"quantity": "the change from the perfect film in the mean initial-state shift of the O within 4 Å of the defect at charge +2, in eV", "methods_and_checks": ["Plane-wave PAW DFT in VASP 6.6.1, with the potentials In_d, Ga_d_GW, Zn, O and H, at 450 eV, in a periodic amorphous cell of about 72 metal atoms, made self-consistent at the one k-point (¼, ¼, ¼). Each run begins with a rough one in PBEsol, which in a charged cell gives a BRMIX warning, as it starts from neutral atoms. Every run is a single point at a structure that r²SCAN relaxed in our DFT code, in a cell that a learned potential had quenched. A defect's structure is a minimum from a search about one site. It needn't be the lowest there, nor its charge the stable one. The cell has one defect for about 100 O, and a uniform background cancels any charge. Its O are matched to the perfect film's by the least movement, which also names any vacant site, and a distance from the defect is from the nearest of that site and its H. r²SCAN and LAK are meta-GGAs, and HSE06 is a screened hybrid. A shift is a core electron's binding energy, as XPS sees it, less its element's mean in the perfect cell. An initial-state shift has no hole, and is that of the depth of r²SCAN's 1s level, for the metals too. A shift with the hole comes from the cost in total energy of taking an electron from one atom's O 1s, In 3d, Ga 2p or Zn 2p shell and out of the cell, while the valence electrons relax, without spin, and the atoms and the other core electrons are held. That cost less the 1s level's depth is set against its mean over eight O, or two atoms of that metal, drawn at random from the perfect cell, and the difference is added to the initial-state shift. A defect's cell is aligned with the perfect one on the levels of the half of the atoms that lie furthest from the defect. The atoms described are any hydroxyl's O, the nearest metal to any H on metal and, where electrons are trapped, the nearby metal or pair of metals whose spheres gain most s electrons in r²SCAN. Beside an H, those must also match the metals that hold the electrons in our DFT code. If that leaves no O or no metal, the most changed one is added, which is that within 4 Å whose 1s level the defect moves most, up or down. In, Ga and Zn count as bonded to O within 2.65, 2.35 and 2.5 Å, and to H within 2.45, 2.2 and 2.25, and H to O within 1.3. An initial-state shift can have the wrong sign beside a defect: in our first 450 or so defects, r²SCAN's hole added 0.4 to 1.0 eV at a hydroxyl, and took 0.3 to 1.0 eV from a metal with trapped electrons, 0.2 ± 0.1 from a hydride's metal and 0.1 ± 0.2 from an O beside a vacancy. Beside a charged defect that was alone, with no free carriers, the shifts would be roughly 0.2 eV higher for each positive charge and lower for each negative one, which can be 100% of them, and that isn't added. The few drawn atoms leave the zero of the shifts with a hole unsure by about 0.04 eV, or 8% of a shift of 0.5 eV. In five defects' cells, a cutoff of 600 eV or four k-points moved r²SCAN's shifts by at most 0.01 eV, or 2% of their mean size. Between gases, such shifts were within about 5% of those of PySCF with all electrons, though each metal had only two or three gases. No larger cell was tried, and no second code has repeated a film. Against hydroxyls' measured O 1s shifts in eight crystalline hydroxides and oxyhydroxides, r²SCAN's were 14% (0.16 eV) off on average, mostly too small, which passes our bar of 25%. LAK's and HSE06's were 12% off. In amorphous InGaZnO₄, ZnGa₂O₄ and ZnAl₂O₄, seven separations of O 1s from a metal's line, less the same in that metal's own oxide, were 92% (0.23 eV) off in r²SCAN, which misses that bar, though the sources themselves scatter by 0.1 to 0.3 eV. The shifts of metal–metal bonds in GaSe and InSe had the right sign and were 33% too small, but are too few for a test. No shift at a vacancy or a hydride was checked."], "members": [{"member": "cell 1, site 135", "note": "Its form leaves a lasting rearrangement of the film. Its form lies over another that a wider search found at its site.", "r²SCAN": 0.24}, {"member": "cell 1, site 135, from a later search", "r²SCAN": 0.25}, {"member": "cell 1, site 140", "note": "Its form leaves a lasting rearrangement of the film. Its form lies over another that a wider search found at its site.", "r²SCAN": 0.3}, {"note": "Its form lies over another that a wider search found at its site.", "r²SCAN": 0.4}, {"member": "cell 1, site 152", "note": "Its form leaves a lasting rearrangement of the film.", "r²SCAN": -0.03}, {"member": "cell 1, site 165", "note": "Its form lies over another that a wider search found at its site."}, {"member": "cell 2, site 131", "note": "Its form lies over another that a wider search found at its site.", "r²SCAN": 0.3}, {"r²SCAN": -0.01}, {"member": "cell 2, site 159", "note": "Its form leaves a lasting rearrangement of the film.", "r²SCAN": 0.07}, {"member": "cell 2, site 164"}, {"member": "cell 2, site 166", "r²SCAN": 0.27}, {"member": "cell 3, site 121", "note": "Its form lies over another that a wider search found at its site.", "r²SCAN": 0.25}, {"member": "cell 3, site 121, from a later search", "r²SCAN": 0.15}, {"member": "cell 3, site 164", "note": "Its form leaves a lasting rearrangement of the film.", "r²SCAN": 0.09}, {"member": "cell 3, site 88", "r²SCAN": -0.01}, {"member": "cell 3, site 99"}, {"member": "cell 4, site 100", "note": "Its form leaves a lasting rearrangement of the film. Its form lies over another that a wider search found at its site.", "r²SCAN": 0.2}, {"member": "cell 4, site 116", "note": "Its form leaves a lasting rearrangement of the film.", "r²SCAN": 0.03}, {"member": "cell 4, site 120", "note": "Its form leaves a lasting rearrangement of the film.", "r²SCAN": 0.08}, {"member": "cell 4, site 93", "note": "Its form leaves a lasting rearrangement of the film.", "r²SCAN": 0.09}, {"member": "cell 5, site 73", "note": "Its form leaves a lasting rearrangement of the film.", "r²SCAN": 0.03}, {"member": "cell 5, site 80", "note": "Its form leaves a lasting rearrangement of the film.", "r²SCAN": 0.28}, {"member": "cell 5, site 87", "note": "Its form lies over another that a wider search found at its site.", "r²SCAN": 0.2}, {"member": "cell 5, site 87, from a later search", "r²SCAN": 0.13}, {"member": "cell 5, site 92", "r²SCAN": 0.06}, {"member": "cell 6, site 135", "r²SCAN": 0.23}, {"member": "cell 6, site 160"}, {"member": "cell 6, site 169", "note": "Its form lies over another that a wider search found at its site."}, {"member": "cell 6, site 92", "r²SCAN": 0.23}, {"member": "cell 7, site 105", "note": "Its form leaves a lasting rearrangement of the film. Its form lies over another that a wider search found at its site.", "r²SCAN": 0.29}, {"member": "cell 7, site 124", "note": "Its form lies over another that a wider search found at its site.", "r²SCAN": 0.26}, {"note": "Its form leaves a lasting rearrangement of the film. Its form lies over another that a wider search found at its site."}, {"member": "cell 7, site 131", "note": "Its form leaves a lasting rearrangement of the film."}, {"member": "cell 7, site 89", "note": "Its form leaves a lasting rearrangement of the film."}, {"member": "cell 8, site 115", "note": "Its form leaves a lasting rearrangement of the film.", "r²SCAN": 0.1}, {"member": "cell 8, site 147", "r²SCAN": 0.47}, {"member": "cell 8, site 95", "r²SCAN": -0.07}]}, {"quantity": "the change from the perfect film in the number of the cell's O with an initial-state shift of over +0.8 eV at charge +2", "methods_and_checks": ["Plane-wave PAW DFT in VASP 6.6.1, with the potentials In_d, Ga_d_GW, Zn, O and H, at 450 eV, in a periodic amorphous cell of about 72 metal atoms, made self-consistent at the one k-point (¼, ¼, ¼). Each run begins with a rough one in PBEsol, which in a charged cell gives a BRMIX warning, as it starts from neutral atoms. Every run is a single point at a structure that r²SCAN relaxed in our DFT code, in a cell that a learned potential had quenched. A defect's structure is a minimum from a search about one site. It needn't be the lowest there, nor its charge the stable one. The cell has one defect for about 100 O, and a uniform background cancels any charge. Its O are matched to the perfect film's by the least movement, which also names any vacant site, and a distance from the defect is from the nearest of that site and its H. r²SCAN and LAK are meta-GGAs, and HSE06 is a screened hybrid. A shift is a core electron's binding energy, as XPS sees it, less its element's mean in the perfect cell. An initial-state shift has no hole, and is that of the depth of r²SCAN's 1s level, for the metals too. A shift with the hole comes from the cost in total energy of taking an electron from one atom's O 1s, In 3d, Ga 2p or Zn 2p shell and out of the cell, while the valence electrons relax, without spin, and the atoms and the other core electrons are held. That cost less the 1s level's depth is set against its mean over eight O, or two atoms of that metal, drawn at random from the perfect cell, and the difference is added to the initial-state shift. A defect's cell is aligned with the perfect one on the levels of the half of the atoms that lie furthest from the defect. The atoms described are any hydroxyl's O, the nearest metal to any H on metal and, where electrons are trapped, the nearby metal or pair of metals whose spheres gain most s electrons in r²SCAN. Beside an H, those must also match the metals that hold the electrons in our DFT code. If that leaves no O or no metal, the most changed one is added, which is that within 4 Å whose 1s level the defect moves most, up or down. In, Ga and Zn count as bonded to O within 2.65, 2.35 and 2.5 Å, and to H within 2.45, 2.2 and 2.25, and H to O within 1.3. An initial-state shift can have the wrong sign beside a defect: in our first 450 or so defects, r²SCAN's hole added 0.4 to 1.0 eV at a hydroxyl, and took 0.3 to 1.0 eV from a metal with trapped electrons, 0.2 ± 0.1 from a hydride's metal and 0.1 ± 0.2 from an O beside a vacancy. Beside a charged defect that was alone, with no free carriers, the shifts would be roughly 0.2 eV higher for each positive charge and lower for each negative one, which can be 100% of them, and that isn't added. The few drawn atoms leave the zero of the shifts with a hole unsure by about 0.04 eV, or 8% of a shift of 0.5 eV. In five defects' cells, a cutoff of 600 eV or four k-points moved r²SCAN's shifts by at most 0.01 eV, or 2% of their mean size. Between gases, such shifts were within about 5% of those of PySCF with all electrons, though each metal had only two or three gases. No larger cell was tried, and no second code has repeated a film. Against hydroxyls' measured O 1s shifts in eight crystalline hydroxides and oxyhydroxides, r²SCAN's were 14% (0.16 eV) off on average, mostly too small, which passes our bar of 25%. LAK's and HSE06's were 12% off. In amorphous InGaZnO₄, ZnGa₂O₄ and ZnAl₂O₄, seven separations of O 1s from a metal's line, less the same in that metal's own oxide, were 92% (0.23 eV) off in r²SCAN, which misses that bar, though the sources themselves scatter by 0.1 to 0.3 eV. The shifts of metal–metal bonds in GaSe and InSe had the right sign and were 33% too small, but are too few for a test. No shift at a vacancy or a hydride was checked."], "members": [{"member": "cell 1, site 135", "note": "Its form leaves a lasting rearrangement of the film. Its form lies over another that a wider search found at its site.", "r²SCAN": 3.0}, {"member": "cell 1, site 135, from a later search", "r²SCAN": 3.0}, {"member": "cell 1, site 140", "note": "Its form leaves a lasting rearrangement of the film. Its form lies over another that a wider search found at its site.", "r²SCAN": 2.0}, {"note": "Its form lies over another that a wider search found at its site.", "r²SCAN": 3.0}, {"member": "cell 1, site 152", "note": "Its form leaves a lasting rearrangement of the film.", "r²SCAN": 1.0}, {"member": "cell 1, site 165", "note": "Its form lies over another that a wider search found at its site.", "r²SCAN": 2.0}, {"member": "cell 2, site 131", "note": "Its form lies over another that a wider search found at its site.", "r²SCAN": 2.0}, {"r²SCAN": 3.0}, {"member": "cell 2, site 159", "note": "Its form leaves a lasting rearrangement of the film.", "r²SCAN": 4.0}, {"member": "cell 2, site 164", "r²SCAN": 3.0}, {"member": "cell 2, site 166", "r²SCAN": 4.0}, {"member": "cell 3, site 121", "note": "Its form lies over another that a wider search found at its site.", "r²SCAN": 1.0}, {"member": "cell 3, site 121, from a later search", "r²SCAN": 2.0}, {"member": "cell 3, site 164", "note": "Its form leaves a lasting rearrangement of the film.", "r²SCAN": 1.0}, {"member": "cell 3, site 88", "r²SCAN": -1.0}, {"member": "cell 3, site 99", "r²SCAN": 1.0}, {"member": "cell 4, site 100", "note": "Its form leaves a lasting rearrangement of the film. Its form lies over another that a wider search found at its site.", "r²SCAN": 3.0}, {"member": "cell 4, site 116", "note": "Its form leaves a lasting rearrangement of the film.", "r²SCAN": 0.0}, {"member": "cell 4, site 120", "note": "Its form leaves a lasting rearrangement of the film.", "r²SCAN": 0.0}, {"member": "cell 4, site 93", "note": "Its form leaves a lasting rearrangement of the film.", "r²SCAN": 2.0}, {"member": "cell 5, site 73", "note": "Its form leaves a lasting rearrangement of the film.", "r²SCAN": -1.0}, {"member": "cell 5, site 80", "note": "Its form leaves a lasting rearrangement of the film.", "r²SCAN": 0.0}, {"member": "cell 5, site 87", "note": "Its form lies over another that a wider search found at its site.", "r²SCAN": 3.0}, {"member": "cell 5, site 87, from a later search", "r²SCAN": -2.0}, {"member": "cell 5, site 92", "r²SCAN": 0.0}, {"member": "cell 6, site 135", "r²SCAN": 0.0}, {"member": "cell 6, site 160", "r²SCAN": 1.0}, {"member": "cell 6, site 169", "note": "Its form lies over another that a wider search found at its site.", "r²SCAN": -1.0}, {"member": "cell 6, site 92", "r²SCAN": 0.0}, {"member": "cell 7, site 105", "note": "Its form leaves a lasting rearrangement of the film. Its form lies over another that a wider search found at its site.", "r²SCAN": 3.0}, {"member": "cell 7, site 124", "note": "Its form lies over another that a wider search found at its site.", "r²SCAN": 2.0}, {"note": "Its form leaves a lasting rearrangement of the film. Its form lies over another that a wider search found at its site.", "r²SCAN": 0.0}, {"member": "cell 7, site 131", "note": "Its form leaves a lasting rearrangement of the film.", "r²SCAN": 3.0}, {"member": "cell 7, site 89", "note": "Its form leaves a lasting rearrangement of the film.", "r²SCAN": 3.0}, {"member": "cell 8, site 115", "note": "Its form leaves a lasting rearrangement of the film.", "r²SCAN": 1.0}, {"member": "cell 8, site 147", "r²SCAN": 2.0}, {"member": "cell 8, site 95", "r²SCAN": -1.0}]}, {"quantity": "the Ga 2p shift of the most changed metal within 4 Å at charge +2, with the hole, in eV", "methods_and_checks": ["Plane-wave PAW DFT in VASP 6.6.1, with the potentials In_d, Ga_d_GW, Zn, O and H, at 450 eV, in a periodic amorphous cell of about 72 metal atoms, made self-consistent at the one k-point (¼, ¼, ¼). Each run begins with a rough one in PBEsol, which in a charged cell gives a BRMIX warning, as it starts from neutral atoms. Every run is a single point at a structure that r²SCAN relaxed in our DFT code, in a cell that a learned potential had quenched. A defect's structure is a minimum from a search about one site. It needn't be the lowest there, nor its charge the stable one. The cell has one defect for about 100 O, and a uniform background cancels any charge. Its O are matched to the perfect film's by the least movement, which also names any vacant site, and a distance from the defect is from the nearest of that site and its H. r²SCAN and LAK are meta-GGAs, and HSE06 is a screened hybrid. A shift is a core electron's binding energy, as XPS sees it, less its element's mean in the perfect cell. An initial-state shift has no hole, and is that of the depth of r²SCAN's 1s level, for the metals too. A shift with the hole comes from the cost in total energy of taking an electron from one atom's O 1s, In 3d, Ga 2p or Zn 2p shell and out of the cell, while the valence electrons relax, without spin, and the atoms and the other core electrons are held. That cost less the 1s level's depth is set against its mean over eight O, or two atoms of that metal, drawn at random from the perfect cell, and the difference is added to the initial-state shift. A defect's cell is aligned with the perfect one on the levels of the half of the atoms that lie furthest from the defect. The atoms described are any hydroxyl's O, the nearest metal to any H on metal and, where electrons are trapped, the nearby metal or pair of metals whose spheres gain most s electrons in r²SCAN. Beside an H, those must also match the metals that hold the electrons in our DFT code. If that leaves no O or no metal, the most changed one is added, which is that within 4 Å whose 1s level the defect moves most, up or down. In, Ga and Zn count as bonded to O within 2.65, 2.35 and 2.5 Å, and to H within 2.45, 2.2 and 2.25, and H to O within 1.3. An initial-state shift can have the wrong sign beside a defect: in our first 450 or so defects, r²SCAN's hole added 0.4 to 1.0 eV at a hydroxyl, and took 0.3 to 1.0 eV from a metal with trapped electrons, 0.2 ± 0.1 from a hydride's metal and 0.1 ± 0.2 from an O beside a vacancy. Beside a charged defect that was alone, with no free carriers, the shifts would be roughly 0.2 eV higher for each positive charge and lower for each negative one, which can be 100% of them, and that isn't added. The few drawn atoms leave the zero of the shifts with a hole unsure by about 0.04 eV, or 8% of a shift of 0.5 eV. In five defects' cells, a cutoff of 600 eV or four k-points moved r²SCAN's shifts by at most 0.01 eV, or 2% of their mean size. Between gases, such shifts were within about 5% of those of PySCF with all electrons, though each metal had only two or three gases. No larger cell was tried, and no second code has repeated a film. Against hydroxyls' measured O 1s shifts in eight crystalline hydroxides and oxyhydroxides, r²SCAN's were 14% (0.16 eV) off on average, mostly too small, which passes our bar of 25%. LAK's and HSE06's were 12% off. In amorphous InGaZnO₄, ZnGa₂O₄ and ZnAl₂O₄, seven separations of O 1s from a metal's line, less the same in that metal's own oxide, were 92% (0.23 eV) off in r²SCAN, which misses that bar, though the sources themselves scatter by 0.1 to 0.3 eV. The shifts of metal–metal bonds in GaSe and InSe had the right sign and were 33% too small, but are too few for a test. No shift at a vacancy or a hydride was checked."], "members": [{"member": "cell 1, site 135, Ga 43 (4 O)", "note": "Its form leaves a lasting rearrangement of the film. Its form lies over another that a wider search found at its site.", "r²SCAN": 0.42, "LAK": 0.42}, {"member": "cell 1, site 135, from a later search, Ga 43 (4 O)", "r²SCAN": 0.41, "LAK": 0.41}, {"note": "Its form leaves a lasting rearrangement of the film. Its form lies over another that a wider search found at its site.", "r²SCAN": 0.31, "HSE06": 0.32}, {"note": "Its form lies over another that a wider search found at its site."}, {"member": "cell 1, site 152, Ga 42 (4 O)", "note": "Its form leaves a lasting rearrangement of the film.", "r²SCAN": -0.4, "HSE06": -0.42}, {"note": "Its form lies over another that a wider search found at its site."}, {"r²SCAN": 0.05, "LAK": -0.02, "HSE06": 0.04}, {"r²SCAN": 1.08, "LAK": 1.0, "HSE06": 1.2}, {"member": "cell 2, site 166, Ga 56 (4 O)", "LAK": 0.67, "HSE06": 0.7}, {"member": "cell 3, site 121, Ga 50 (4 O)", "note": "Its form lies over another that a wider search found at its site.", "r²SCAN": 0.16, "HSE06": 0.16}, {"member": "cell 3, site 99, Ga 62 (3 O)", "r²SCAN": 1.0, "LAK": 0.96, "HSE06": 1.08}, {"member": "cell 4, site 120, Ga 48 (4 O)", "note": "Its form leaves a lasting rearrangement of the film.", "HSE06": 0.59}, {"member": "cell 5, site 73, Ga 71 (6 O)", "note": "Its form leaves a lasting rearrangement of the film.", "r²SCAN": -0.08, "LAK": -0.04, "HSE06": -0.1}, {"member": "cell 5, site 87, Ga 48 (4 O)", "note": "Its form lies over another that a wider search found at its site.", "LAK": 0.19, "HSE06": 0.23}, {"member": "cell 6, site 160, Ga 46 (4 O)"}, {"member": "cell 6, site 169, Ga 53 (4 O)", "note": "Its form lies over another that a wider search found at its site.", "r²SCAN": 0.01, "LAK": 0.0, "HSE06": 0.02}, {"member": "cell 6, site 92, Ga 36 (3 O)", "r²SCAN": 1.04, "LAK": 1.03, "HSE06": 1.15}, {"member": "cell 7, site 105, Ga 31 (4 O)", "note": "Its form leaves a lasting rearrangement of the film. Its form lies over another that a wider search found at its site.", "r²SCAN": 0.47}, {"note": "Its form leaves a lasting rearrangement of the film."}, {"member": "cell 7, site 89, Ga 44 (4 O)", "note": "Its form leaves a lasting rearrangement of the film.", "r²SCAN": 0.83, "LAK": 0.89, "HSE06": 0.89}, {"member": "cell 8, site 147, Ga 49 (4 O)", "LAK": 0.47, "HSE06": 0.47}]}, {"quantity": "the Ga 2p shift of a metal with a share of the trapped electrons at charge 0, with the hole, in eV", "methods_and_checks": ["Plane-wave PAW DFT in VASP 6.6.1, with the potentials In_d, Ga_d_GW, Zn, O and H, at 450 eV, in a periodic amorphous cell of about 72 metal atoms, made self-consistent at the one k-point (¼, ¼, ¼). Each run begins with a rough one in PBEsol, which in a charged cell gives a BRMIX warning, as it starts from neutral atoms. Every run is a single point at a structure that r²SCAN relaxed in our DFT code, in a cell that a learned potential had quenched. A defect's structure is a minimum from a search about one site. It needn't be the lowest there, nor its charge the stable one. The cell has one defect for about 100 O, and a uniform background cancels any charge. Its O are matched to the perfect film's by the least movement, which also names any vacant site, and a distance from the defect is from the nearest of that site and its H. r²SCAN and LAK are meta-GGAs, and HSE06 is a screened hybrid. A shift is a core electron's binding energy, as XPS sees it, less its element's mean in the perfect cell. An initial-state shift has no hole, and is that of the depth of r²SCAN's 1s level, for the metals too. A shift with the hole comes from the cost in total energy of taking an electron from one atom's O 1s, In 3d, Ga 2p or Zn 2p shell and out of the cell, while the valence electrons relax, without spin, and the atoms and the other core electrons are held. That cost less the 1s level's depth is set against its mean over eight O, or two atoms of that metal, drawn at random from the perfect cell, and the difference is added to the initial-state shift. A defect's cell is aligned with the perfect one on the levels of the half of the atoms that lie furthest from the defect. The atoms described are any hydroxyl's O, the nearest metal to any H on metal and, where electrons are trapped, the nearby metal or pair of metals whose spheres gain most s electrons in r²SCAN. Beside an H, those must also match the metals that hold the electrons in our DFT code. If that leaves no O or no metal, the most changed one is added, which is that within 4 Å whose 1s level the defect moves most, up or down. In, Ga and Zn count as bonded to O within 2.65, 2.35 and 2.5 Å, and to H within 2.45, 2.2 and 2.25, and H to O within 1.3. An initial-state shift can have the wrong sign beside a defect: in our first 450 or so defects, r²SCAN's hole added 0.4 to 1.0 eV at a hydroxyl, and took 0.3 to 1.0 eV from a metal with trapped electrons, 0.2 ± 0.1 from a hydride's metal and 0.1 ± 0.2 from an O beside a vacancy. Beside a charged defect that was alone, with no free carriers, the shifts would be roughly 0.2 eV higher for each positive charge and lower for each negative one, which can be 100% of them, and that isn't added. The few drawn atoms leave the zero of the shifts with a hole unsure by about 0.04 eV, or 8% of a shift of 0.5 eV. In five defects' cells, a cutoff of 600 eV or four k-points moved r²SCAN's shifts by at most 0.01 eV, or 2% of their mean size. Between gases, such shifts were within about 5% of those of PySCF with all electrons, though each metal had only two or three gases. No larger cell was tried, and no second code has repeated a film. Against hydroxyls' measured O 1s shifts in eight crystalline hydroxides and oxyhydroxides, r²SCAN's were 14% (0.16 eV) off on average, mostly too small, which passes our bar of 25%. LAK's and HSE06's were 12% off. In amorphous InGaZnO₄, ZnGa₂O₄ and ZnAl₂O₄, seven separations of O 1s from a metal's line, less the same in that metal's own oxide, were 92% (0.23 eV) off in r²SCAN, which misses that bar, though the sources themselves scatter by 0.1 to 0.3 eV. The shifts of metal–metal bonds in GaSe and InSe had the right sign and were 33% too small, but are too few for a test. No shift at a vacancy or a hydride was checked."], "members": [{"member": "cell 1, site 135, Ga 64 (4 O)", "r²SCAN": -0.37, "LAK": -0.37, "HSE06": -0.4}, {"member": "cell 1, site 152, Ga 52 (3 O)", "r²SCAN": 0.06, "LAK": 0.03, "HSE06": 0.05}, {"member": "cell 1, site 152, from a later search, Ga 52 (3 O)", "r²SCAN": -0.01, "LAK": -0.05, "HSE06": -0.03}, {"HSE06": -0.87}, {"LAK": -0.2, "HSE06": -0.25}, {"r²SCAN": -0.75, "LAK": -0.82, "HSE06": -0.79}, {"LAK": -0.42}, {"member": "cell 2, site 166, Ga 51 (3 O)", "HSE06": -0.46}, {"member": "cell 2, site 166, Ga 56 (3 O)", "r²SCAN": -0.08, "LAK": -0.13, "HSE06": -0.11}, {"member": "cell 3, site 121, Ga 48 (3 O)", "r²SCAN": -0.38, "HSE06": -0.42}, {"member": "cell 3, site 88, Ga 46 (3 O)", "r²SCAN": -0.2, "LAK": -0.24, "HSE06": -0.23}, {"member": "cell 3, site 99, Ga 62 (3 O)", "r²SCAN": -0.67, "LAK": -0.69}, {"member": "cell 4, site 100, Ga 38 (3 O)", "r²SCAN": -0.49}, {"member": "cell 4, site 116, Ga 69 (3 O)", "r²SCAN": -0.4, "HSE06": -0.4}, {"member": "cell 4, site 120, Ga 32 (3 O)", "r²SCAN": -0.29, "LAK": -0.26, "HSE06": -0.29}, {"member": "cell 4, site 120, Ga 37 (3 O)"}, {"member": "cell 4, site 93, Ga 43 (3 O)", "note": "Its form leaves a lasting rearrangement of the film.", "r²SCAN": -0.42, "LAK": -0.45, "HSE06": -0.42}, {"member": "cell 5, site 73, Ga 40 (3 O)", "r²SCAN": -0.42, "LAK": -0.47, "HSE06": -0.45}, {"member": "cell 5, site 80, Ga 41 (4 O)", "r²SCAN": -0.03, "LAK": -0.06, "HSE06": -0.04}, {"member": "cell 5, site 87, Ga 69 (3 O)", "r²SCAN": -0.16}, {"member": "cell 5, site 92, Ga 24 (3 O)", "r²SCAN": -0.47}, {"member": "cell 6, site 135, Ga 31 (3 O)", "r²SCAN": -0.66, "LAK": -0.69}, {"member": "cell 6, site 160, Ga 47 (3 O)", "LAK": -0.79, "HSE06": -0.79}, {"member": "cell 6, site 160, Ga 64 (4 O)", "r²SCAN": -0.36, "HSE06": -0.38}, {"member": "cell 6, site 169, Ga 53 (3 O)", "note": "Its form leaves a lasting rearrangement of the film."}, {"member": "cell 6, site 169, Ga 70 (3 O)", "note": "Its form leaves a lasting rearrangement of the film.", "HSE06": -0.39}, {"member": "cell 6, site 92, Ga 32 (3 O)", "LAK": -0.2, "HSE06": -0.2}, {"member": "cell 6, site 92, Ga 36 (3 O)", "r²SCAN": -0.27, "LAK": -0.3, "HSE06": -0.28}, {"member": "cell 7, site 105, Ga 57 (3 O)", "r²SCAN": 0.15, "HSE06": 0.16}, {"member": "cell 7, site 105, Ga 68 (3 O)", "r²SCAN": -0.15, "LAK": -0.13, "HSE06": -0.16}, {"r²SCAN": -0.61, "LAK": -0.64, "HSE06": -0.61}, {"member": "cell 7, site 89, Ga 44 (3 O)", "note": "Its form leaves a lasting rearrangement of the film.", "r²SCAN": -0.2, "LAK": -0.18}, {"member": "cell 7, site 89, Ga 70 (3 O)", "note": "Its form leaves a lasting rearrangement of the film.", "r²SCAN": -0.6, "LAK": -0.6}, {"member": "cell 8, site 115, Ga 59 (3 O)", "LAK": -0.47}, {"member": "cell 8, site 147, Ga 49 (4 O)", "note": "Its form is shallow in r²SCAN, and may ionise in a larger cell.", "r²SCAN": -1.08, "LAK": -1.15, "HSE06": -1.2}, {"member": "cell 8, site 72, Ga 42 (4 O)", "r²SCAN": -0.2, "LAK": -0.19, "HSE06": -0.2}, {"member": "cell 8, site 95, Ga 41 (3 O)", "r²SCAN": -0.13, "LAK": -0.08}]}, {"quantity": "the In 3d shift of a metal with a share of the trapped electrons at charge 0, with the hole, in eV", "methods_and_checks": ["Plane-wave PAW DFT in VASP 6.6.1, with the potentials In_d, Ga_d_GW, Zn, O and H, at 450 eV, in a periodic amorphous cell of about 72 metal atoms, made self-consistent at the one k-point (¼, ¼, ¼). Each run begins with a rough one in PBEsol, which in a charged cell gives a BRMIX warning, as it starts from neutral atoms. Every run is a single point at a structure that r²SCAN relaxed in our DFT code, in a cell that a learned potential had quenched. A defect's structure is a minimum from a search about one site. It needn't be the lowest there, nor its charge the stable one. The cell has one defect for about 100 O, and a uniform background cancels any charge. Its O are matched to the perfect film's by the least movement, which also names any vacant site, and a distance from the defect is from the nearest of that site and its H. r²SCAN and LAK are meta-GGAs, and HSE06 is a screened hybrid. A shift is a core electron's binding energy, as XPS sees it, less its element's mean in the perfect cell. An initial-state shift has no hole, and is that of the depth of r²SCAN's 1s level, for the metals too. A shift with the hole comes from the cost in total energy of taking an electron from one atom's O 1s, In 3d, Ga 2p or Zn 2p shell and out of the cell, while the valence electrons relax, without spin, and the atoms and the other core electrons are held. That cost less the 1s level's depth is set against its mean over eight O, or two atoms of that metal, drawn at random from the perfect cell, and the difference is added to the initial-state shift. A defect's cell is aligned with the perfect one on the levels of the half of the atoms that lie furthest from the defect. The atoms described are any hydroxyl's O, the nearest metal to any H on metal and, where electrons are trapped, the nearby metal or pair of metals whose spheres gain most s electrons in r²SCAN. Beside an H, those must also match the metals that hold the electrons in our DFT code. If that leaves no O or no metal, the most changed one is added, which is that within 4 Å whose 1s level the defect moves most, up or down. In, Ga and Zn count as bonded to O within 2.65, 2.35 and 2.5 Å, and to H within 2.45, 2.2 and 2.25, and H to O within 1.3. An initial-state shift can have the wrong sign beside a defect: in our first 450 or so defects, r²SCAN's hole added 0.4 to 1.0 eV at a hydroxyl, and took 0.3 to 1.0 eV from a metal with trapped electrons, 0.2 ± 0.1 from a hydride's metal and 0.1 ± 0.2 from an O beside a vacancy. Beside a charged defect that was alone, with no free carriers, the shifts would be roughly 0.2 eV higher for each positive charge and lower for each negative one, which can be 100% of them, and that isn't added. The few drawn atoms leave the zero of the shifts with a hole unsure by about 0.04 eV, or 8% of a shift of 0.5 eV. In five defects' cells, a cutoff of 600 eV or four k-points moved r²SCAN's shifts by at most 0.01 eV, or 2% of their mean size. Between gases, such shifts were within about 5% of those of PySCF with all electrons, though each metal had only two or three gases. No larger cell was tried, and no second code has repeated a film. Against hydroxyls' measured O 1s shifts in eight crystalline hydroxides and oxyhydroxides, r²SCAN's were 14% (0.16 eV) off on average, mostly too small, which passes our bar of 25%. LAK's and HSE06's were 12% off. In amorphous InGaZnO₄, ZnGa₂O₄ and ZnAl₂O₄, seven separations of O 1s from a metal's line, less the same in that metal's own oxide, were 92% (0.23 eV) off in r²SCAN, which misses that bar, though the sources themselves scatter by 0.1 to 0.3 eV. The shifts of metal–metal bonds in GaSe and InSe had the right sign and were 33% too small, but are too few for a test. No shift at a vacancy or a hydride was checked."], "members": [{"member": "cell 1, site 135, In 16 (4 O)", "LAK": -0.19, "HSE06": -0.25}, {"note": "Its form leaves a lasting rearrangement of the film."}, {"member": "cell 1, site 152, In 2 (3 O)", "r²SCAN": -0.3, "LAK": -0.38, "HSE06": -0.32}, {"member": "cell 1, site 152, from a later search, In 2 (3 O)", "r²SCAN": -0.25, "LAK": -0.32, "HSE06": -0.28}, {"r²SCAN": -0.64, "LAK": -0.67}, {"member": "cell 2, site 159, In 17 (3 O)", "r²SCAN": 0.01, "LAK": 0.03, "HSE06": -0.02}, {"member": "cell 2, site 159, In 20 (4 O)", "r²SCAN": -0.26, "LAK": -0.32, "HSE06": -0.29}, {"r²SCAN": -0.3, "LAK": -0.3, "HSE06": -0.36}, {"member": "cell 3, site 121, In 18 (5 O)", "r²SCAN": -0.02, "LAK": -0.03, "HSE06": -0.06}, {"member": "cell 3, site 88, In 5 (4 O)", "r²SCAN": -0.36, "LAK": -0.41, "HSE06": -0.39}, {"member": "cell 4, site 100, In 13 (3 O)", "r²SCAN": 0.03, "LAK": 0.04, "HSE06": 0.02}, {"member": "cell 4, site 116, In 22 (4 O)", "r²SCAN": -0.06, "LAK": -0.03, "HSE06": -0.1}, {"member": "cell 4, site 93, In 6 (3 O)", "note": "Its form leaves a lasting rearrangement of the film.", "r²SCAN": 0.0, "LAK": 0.0, "HSE06": -0.01}, {"member": "cell 5, site 73, In 1 (5 O)", "r²SCAN": -0.02, "LAK": 0.02, "HSE06": -0.07}, {"member": "cell 5, site 80, In 20 (4 O)"}, {"member": "cell 5, site 87, In 12 (4 O)", "r²SCAN": -0.04, "LAK": -0.04, "HSE06": -0.05}, {"member": "cell 5, site 92, In 21 (4 O)", "r²SCAN": -0.78, "LAK": -0.82}, {"member": "cell 6, site 135, In 5 (4 O)"}, {"r²SCAN": -0.32, "LAK": -0.31}, {"LAK": -0.13, "HSE06": -0.16}, {"member": "cell 8, site 115, In 19 (5 O)", "r²SCAN": -0.04, "LAK": -0.05, "HSE06": -0.09}, {"member": "cell 8, site 147, In 13 (4 O)", "note": "Its form is shallow in r²SCAN, and may ionise in a larger cell.", "r²SCAN": -1.12, "LAK": -1.15, "HSE06": -1.26}, {"member": "cell 8, site 72, In 5 (4 O)", "r²SCAN": -0.15, "LAK": -0.16}, {"member": "cell 8, site 95, In 16 (4 O)", "r²SCAN": -0.38, "LAK": -0.41, "HSE06": -0.41}]}, {"quantity": "the O 1s shift of the most changed O within 4 Å at charge +2, with the hole, in eV", "methods_and_checks": ["Plane-wave PAW DFT in VASP 6.6.1, with the potentials In_d, Ga_d_GW, Zn, O and H, at 450 eV, in a periodic amorphous cell of about 72 metal atoms, made self-consistent at the one k-point (¼, ¼, ¼). Each run begins with a rough one in PBEsol, which in a charged cell gives a BRMIX warning, as it starts from neutral atoms. Every run is a single point at a structure that r²SCAN relaxed in our DFT code, in a cell that a learned potential had quenched. A defect's structure is a minimum from a search about one site. It needn't be the lowest there, nor its charge the stable one. The cell has one defect for about 100 O, and a uniform background cancels any charge. Its O are matched to the perfect film's by the least movement, which also names any vacant site, and a distance from the defect is from the nearest of that site and its H. r²SCAN and LAK are meta-GGAs, and HSE06 is a screened hybrid. A shift is a core electron's binding energy, as XPS sees it, less its element's mean in the perfect cell. An initial-state shift has no hole, and is that of the depth of r²SCAN's 1s level, for the metals too. A shift with the hole comes from the cost in total energy of taking an electron from one atom's O 1s, In 3d, Ga 2p or Zn 2p shell and out of the cell, while the valence electrons relax, without spin, and the atoms and the other core electrons are held. That cost less the 1s level's depth is set against its mean over eight O, or two atoms of that metal, drawn at random from the perfect cell, and the difference is added to the initial-state shift. A defect's cell is aligned with the perfect one on the levels of the half of the atoms that lie furthest from the defect. The atoms described are any hydroxyl's O, the nearest metal to any H on metal and, where electrons are trapped, the nearby metal or pair of metals whose spheres gain most s electrons in r²SCAN. Beside an H, those must also match the metals that hold the electrons in our DFT code. If that leaves no O or no metal, the most changed one is added, which is that within 4 Å whose 1s level the defect moves most, up or down. In, Ga and Zn count as bonded to O within 2.65, 2.35 and 2.5 Å, and to H within 2.45, 2.2 and 2.25, and H to O within 1.3. An initial-state shift can have the wrong sign beside a defect: in our first 450 or so defects, r²SCAN's hole added 0.4 to 1.0 eV at a hydroxyl, and took 0.3 to 1.0 eV from a metal with trapped electrons, 0.2 ± 0.1 from a hydride's metal and 0.1 ± 0.2 from an O beside a vacancy. Beside a charged defect that was alone, with no free carriers, the shifts would be roughly 0.2 eV higher for each positive charge and lower for each negative one, which can be 100% of them, and that isn't added. The few drawn atoms leave the zero of the shifts with a hole unsure by about 0.04 eV, or 8% of a shift of 0.5 eV. In five defects' cells, a cutoff of 600 eV or four k-points moved r²SCAN's shifts by at most 0.01 eV, or 2% of their mean size. Between gases, such shifts were within about 5% of those of PySCF with all electrons, though each metal had only two or three gases. No larger cell was tried, and no second code has repeated a film. Against hydroxyls' measured O 1s shifts in eight crystalline hydroxides and oxyhydroxides, r²SCAN's were 14% (0.16 eV) off on average, mostly too small, which passes our bar of 25%. LAK's and HSE06's were 12% off. In amorphous InGaZnO₄, ZnGa₂O₄ and ZnAl₂O₄, seven separations of O 1s from a metal's line, less the same in that metal's own oxide, were 92% (0.23 eV) off in r²SCAN, which misses that bar, though the sources themselves scatter by 0.1 to 0.3 eV. The shifts of metal–metal bonds in GaSe and InSe had the right sign and were 33% too small, but are too few for a test. No shift at a vacancy or a hydride was checked."], "members": [{"note": "Its form leaves a lasting rearrangement of the film. Its form lies over another that a wider search found at its site.", "r²SCAN": 0.26, "LAK": 0.25, "HSE06": 0.26}, {"r²SCAN": 0.26, "LAK": 0.26, "HSE06": 0.27}, {"note": "Its form leaves a lasting rearrangement of the film. Its form lies over another that a wider search found at its site.", "r²SCAN": 0.85, "HSE06": 0.87}, {"note": "Its form lies over another that a wider search found at its site."}, {"member": "cell 1, site 152, O 91 (In2Ga)", "note": "Its form leaves a lasting rearrangement of the film.", "r²SCAN": -0.5}, {"note": "Its form lies over another that a wider search found at its site."}, {"note": "Its form lies over another that a wider search found at its site.", "r²SCAN": 0.25, "LAK": 0.25, "HSE06": 0.27}, {"member": "cell 2, site 159, O 82 (InGa2)", "note": "Its form leaves a lasting rearrangement of the film.", "r²SCAN": 0.92, "LAK": 0.97}, {"r²SCAN": 0.31, "LAK": 0.29}, {"r²SCAN": 1.1, "LAK": 1.14, "HSE06": 1.15}, {"member": "cell 3, site 121, O 94 (InGa2)", "note": "Its form lies over another that a wider search found at its site."}, {"member": "cell 3, site 121, from a later search, O 76 (InGa2)", "r²SCAN": 0.19, "HSE06": 0.2}, {"note": "Its form leaves a lasting rearrangement of the film.", "r²SCAN": 0.06, "LAK": 0.06, "HSE06": 0.06}, {"r²SCAN": 0.6}, {"member": "cell 3, site 99, O 106 (InGa2)", "LAK": 0.23, "HSE06": 0.23}, {"member": "cell 4, site 100, O 145 (In2Ga)", "note": "Its form leaves a lasting rearrangement of the film. Its form lies over another that a wider search found at its site.", "r²SCAN": 0.18, "LAK": 0.18}, {"member": "cell 4, site 116, O 157 (In2Ga)", "note": "Its form leaves a lasting rearrangement of the film.", "r²SCAN": -0.32, "HSE06": -0.32}, {"member": "cell 4, site 120, O 162 (Ga3)", "note": "Its form leaves a lasting rearrangement of the film.", "r²SCAN": 0.7, "LAK": 0.7}, {"note": "Its form leaves a lasting rearrangement of the film."}, {"member": "cell 5, site 73, O 96 (In2Ga)", "note": "Its form leaves a lasting rearrangement of the film.", "r²SCAN": 0.3, "LAK": 0.3, "HSE06": 0.32}, {"member": "cell 5, site 80, O 136 (In3Ga)", "note": "Its form leaves a lasting rearrangement of the film.", "HSE06": 0.6}, {"member": "cell 5, site 87, O 139 (InGa2)", "note": "Its form lies over another that a wider search found at its site.", "r²SCAN": 0.82, "HSE06": 0.84}, {"member": "cell 5, site 87, from a later search, O 105 (Ga3)", "r²SCAN": 0.66, "LAK": 0.66, "HSE06": 0.66}, {"member": "cell 5, site 92, O 105 (Ga3)", "r²SCAN": 0.3, "LAK": 0.3, "HSE06": 0.28}, {"member": "cell 6, site 135, O 154 (InGa2)", "r²SCAN": 0.31, "LAK": 0.3}, {"member": "cell 6, site 160, O 145 (InGa2)", "r²SCAN": 0.45, "LAK": 0.46, "HSE06": 0.47}, {"member": "cell 6, site 169, O 157 (InGa2)", "note": "Its form lies over another that a wider search found at its site.", "r²SCAN": 0.26, "LAK": 0.26, "HSE06": 0.27}, {"member": "cell 6, site 92, O 146 (In2Ga)", "r²SCAN": 0.24, "LAK": 0.26, "HSE06": 0.26}, {"member": "cell 7, site 105, O 147 (Ga3)", "note": "Its form leaves a lasting rearrangement of the film. Its form lies over another that a wider search found at its site.", "r²SCAN": 0.31, "LAK": 0.32, "HSE06": 0.32}, {"note": "Its form lies over another that a wider search found at its site."}, {"note": "Its form leaves a lasting rearrangement of the film. Its form lies over another that a wider search found at its site."}, {"note": "Its form leaves a lasting rearrangement of the film."}, {"member": "cell 7, site 89, O 114 (Ga3)", "note": "Its form leaves a lasting rearrangement of the film.", "r²SCAN": 1.14, "LAK": 1.18, "HSE06": 1.17}, {"member": "cell 8, site 115, O 139 (Ga2)", "note": "Its form leaves a lasting rearrangement of the film.", "LAK": -0.46}, {"member": "cell 8, site 147, O 116 (Ga3)", "r²SCAN": 1.11, "LAK": 1.14, "HSE06": 1.14}, {"member": "cell 8, site 95, O 106 (InGa2)", "r²SCAN": -0.19, "LAK": -0.19, "HSE06": -0.2}]}, {"quantity": "the O 1s shift of the most changed O within 4 Å at charge 0, with the hole, in eV", "methods_and_checks": ["Plane-wave PAW DFT in VASP 6.6.1, with the potentials In_d, Ga_d_GW, Zn, O and H, at 450 eV, in a periodic amorphous cell of about 72 metal atoms, made self-consistent at the one k-point (¼, ¼, ¼). Each run begins with a rough one in PBEsol, which in a charged cell gives a BRMIX warning, as it starts from neutral atoms. Every run is a single point at a structure that r²SCAN relaxed in our DFT code, in a cell that a learned potential had quenched. A defect's structure is a minimum from a search about one site. It needn't be the lowest there, nor its charge the stable one. The cell has one defect for about 100 O, and a uniform background cancels any charge. Its O are matched to the perfect film's by the least movement, which also names any vacant site, and a distance from the defect is from the nearest of that site and its H. r²SCAN and LAK are meta-GGAs, and HSE06 is a screened hybrid. A shift is a core electron's binding energy, as XPS sees it, less its element's mean in the perfect cell. An initial-state shift has no hole, and is that of the depth of r²SCAN's 1s level, for the metals too. A shift with the hole comes from the cost in total energy of taking an electron from one atom's O 1s, In 3d, Ga 2p or Zn 2p shell and out of the cell, while the valence electrons relax, without spin, and the atoms and the other core electrons are held. That cost less the 1s level's depth is set against its mean over eight O, or two atoms of that metal, drawn at random from the perfect cell, and the difference is added to the initial-state shift. A defect's cell is aligned with the perfect one on the levels of the half of the atoms that lie furthest from the defect. The atoms described are any hydroxyl's O, the nearest metal to any H on metal and, where electrons are trapped, the nearby metal or pair of metals whose spheres gain most s electrons in r²SCAN. Beside an H, those must also match the metals that hold the electrons in our DFT code. If that leaves no O or no metal, the most changed one is added, which is that within 4 Å whose 1s level the defect moves most, up or down. In, Ga and Zn count as bonded to O within 2.65, 2.35 and 2.5 Å, and to H within 2.45, 2.2 and 2.25, and H to O within 1.3. An initial-state shift can have the wrong sign beside a defect: in our first 450 or so defects, r²SCAN's hole added 0.4 to 1.0 eV at a hydroxyl, and took 0.3 to 1.0 eV from a metal with trapped electrons, 0.2 ± 0.1 from a hydride's metal and 0.1 ± 0.2 from an O beside a vacancy. Beside a charged defect that was alone, with no free carriers, the shifts would be roughly 0.2 eV higher for each positive charge and lower for each negative one, which can be 100% of them, and that isn't added. The few drawn atoms leave the zero of the shifts with a hole unsure by about 0.04 eV, or 8% of a shift of 0.5 eV. In five defects' cells, a cutoff of 600 eV or four k-points moved r²SCAN's shifts by at most 0.01 eV, or 2% of their mean size. Between gases, such shifts were within about 5% of those of PySCF with all electrons, though each metal had only two or three gases. No larger cell was tried, and no second code has repeated a film. Against hydroxyls' measured O 1s shifts in eight crystalline hydroxides and oxyhydroxides, r²SCAN's were 14% (0.16 eV) off on average, mostly too small, which passes our bar of 25%. LAK's and HSE06's were 12% off. In amorphous InGaZnO₄, ZnGa₂O₄ and ZnAl₂O₄, seven separations of O 1s from a metal's line, less the same in that metal's own oxide, were 92% (0.23 eV) off in r²SCAN, which misses that bar, though the sources themselves scatter by 0.1 to 0.3 eV. The shifts of metal–metal bonds in GaSe and InSe had the right sign and were 33% too small, but are too few for a test. No shift at a vacancy or a hydride was checked."], "members": [{"member": "cell 1, site 135, O 147 (InGa2)", "r²SCAN": 0.0, "LAK": -0.01, "HSE06": -0.03}, {"note": "Its form leaves a lasting rearrangement of the film."}, {"member": "cell 1, site 152, O 90 (In2Ga)"}, {"member": "cell 1, site 152, from a later search, O 91 (In2Ga)", "LAK": -0.23, "HSE06": -0.23}, {"r²SCAN": 0.29, "LAK": 0.28, "HSE06": 0.27}, {"r²SCAN": -0.45, "LAK": -0.49, "HSE06": -0.45}, {"member": "cell 2, site 159, O 146 (InGa2)", "r²SCAN": -0.26, "LAK": -0.25, "HSE06": -0.26}, {"r²SCAN": -1.09, "LAK": -1.08, "HSE06": -1.12}, {"member": "cell 2, site 166, O 95 (Ga3)", "LAK": 0.59, "HSE06": 0.59}, {"member": "cell 3, site 121, O 84 (InGa2)", "r²SCAN": 0.27, "LAK": 0.3, "HSE06": 0.29}, {"r²SCAN": -0.26, "LAK": -0.25, "HSE06": -0.28}, {"r²SCAN": 0.61}, {"member": "cell 3, site 99, O 156 (InGa2)", "r²SCAN": -0.05, "LAK": -0.03, "HSE06": -0.08}, {"member": "cell 4, site 100, O 145 (InGa)"}, {"member": "cell 4, site 116, O 136 (InGa2)", "LAK": 0.42}, {"member": "cell 4, site 120, O 162 (Ga3)", "r²SCAN": 0.19, "LAK": 0.19, "HSE06": 0.18}, {"member": "cell 4, site 93, O 78 (In2Ga)", "note": "Its form leaves a lasting rearrangement of the film.", "r²SCAN": -0.83, "LAK": -0.84, "HSE06": -0.85}, {"member": "cell 5, site 73, O 96 (In3Ga)", "r²SCAN": -0.47, "HSE06": -0.49}, {"member": "cell 5, site 80, O 152 (In2Ga2)", "LAK": 0.18, "HSE06": 0.23}, {"member": "cell 5, site 87, O 101 (InGa2)", "r²SCAN": 0.84, "LAK": 0.84, "HSE06": 0.85}, {"member": "cell 5, site 92, O 105 (Ga3)", "r²SCAN": 0.36, "LAK": 0.32}, {"member": "cell 6, site 135, O 123 (In2Ga)", "LAK": -0.89, "HSE06": -0.9}, {"member": "cell 6, site 160, O 120 (InGa2)", "r²SCAN": -0.12, "LAK": -0.13, "HSE06": -0.12}, {"member": "cell 6, site 169, O 83 (InGa2)", "note": "Its form leaves a lasting rearrangement of the film.", "r²SCAN": -0.32, "LAK": -0.29}, {"member": "cell 6, site 92, O 143 (InGa2)", "r²SCAN": 0.12, "LAK": 0.12, "HSE06": 0.12}, {"member": "cell 7, site 105, O 144 (In2Ga)", "r²SCAN": -0.93, "LAK": -0.97}, {"r²SCAN": 0.2, "LAK": 0.18}, {"r²SCAN": 0.06, "LAK": 0.06, "HSE06": 0.06}, {"member": "cell 7, site 89, O 119 (InGa2)", "note": "Its form leaves a lasting rearrangement of the film.", "r²SCAN": -0.88, "LAK": -0.92, "HSE06": -0.92}, {"member": "cell 8, site 115, O 143 (In2Ga)", "r²SCAN": -0.45, "HSE06": -0.47}, {"member": "cell 8, site 147, O 92 (InGa2)", "note": "Its form is shallow in r²SCAN, and may ionise in a larger cell.", "r²SCAN": 0.28, "LAK": 0.27, "HSE06": 0.29}, {"r²SCAN": -0.06, "LAK": -0.06, "HSE06": -0.06}, {"member": "cell 8, site 95, O 106 (Ga2)", "HSE06": -0.23}]}, {"quantity": "the In 3d shift of the most changed metal within 4 Å at charge +2, with the hole, in eV", "methods_and_checks": ["Plane-wave PAW DFT in VASP 6.6.1, with the potentials In_d, Ga_d_GW, Zn, O and H, at 450 eV, in a periodic amorphous cell of about 72 metal atoms, made self-consistent at the one k-point (¼, ¼, ¼). Each run begins with a rough one in PBEsol, which in a charged cell gives a BRMIX warning, as it starts from neutral atoms. Every run is a single point at a structure that r²SCAN relaxed in our DFT code, in a cell that a learned potential had quenched. A defect's structure is a minimum from a search about one site. It needn't be the lowest there, nor its charge the stable one. The cell has one defect for about 100 O, and a uniform background cancels any charge. Its O are matched to the perfect film's by the least movement, which also names any vacant site, and a distance from the defect is from the nearest of that site and its H. r²SCAN and LAK are meta-GGAs, and HSE06 is a screened hybrid. A shift is a core electron's binding energy, as XPS sees it, less its element's mean in the perfect cell. An initial-state shift has no hole, and is that of the depth of r²SCAN's 1s level, for the metals too. A shift with the hole comes from the cost in total energy of taking an electron from one atom's O 1s, In 3d, Ga 2p or Zn 2p shell and out of the cell, while the valence electrons relax, without spin, and the atoms and the other core electrons are held. That cost less the 1s level's depth is set against its mean over eight O, or two atoms of that metal, drawn at random from the perfect cell, and the difference is added to the initial-state shift. A defect's cell is aligned with the perfect one on the levels of the half of the atoms that lie furthest from the defect. The atoms described are any hydroxyl's O, the nearest metal to any H on metal and, where electrons are trapped, the nearby metal or pair of metals whose spheres gain most s electrons in r²SCAN. Beside an H, those must also match the metals that hold the electrons in our DFT code. If that leaves no O or no metal, the most changed one is added, which is that within 4 Å whose 1s level the defect moves most, up or down. In, Ga and Zn count as bonded to O within 2.65, 2.35 and 2.5 Å, and to H within 2.45, 2.2 and 2.25, and H to O within 1.3. An initial-state shift can have the wrong sign beside a defect: in our first 450 or so defects, r²SCAN's hole added 0.4 to 1.0 eV at a hydroxyl, and took 0.3 to 1.0 eV from a metal with trapped electrons, 0.2 ± 0.1 from a hydride's metal and 0.1 ± 0.2 from an O beside a vacancy. Beside a charged defect that was alone, with no free carriers, the shifts would be roughly 0.2 eV higher for each positive charge and lower for each negative one, which can be 100% of them, and that isn't added. The few drawn atoms leave the zero of the shifts with a hole unsure by about 0.04 eV, or 8% of a shift of 0.5 eV. In five defects' cells, a cutoff of 600 eV or four k-points moved r²SCAN's shifts by at most 0.01 eV, or 2% of their mean size. Between gases, such shifts were within about 5% of those of PySCF with all electrons, though each metal had only two or three gases. No larger cell was tried, and no second code has repeated a film. Against hydroxyls' measured O 1s shifts in eight crystalline hydroxides and oxyhydroxides, r²SCAN's were 14% (0.16 eV) off on average, mostly too small, which passes our bar of 25%. LAK's and HSE06's were 12% off. In amorphous InGaZnO₄, ZnGa₂O₄ and ZnAl₂O₄, seven separations of O 1s from a metal's line, less the same in that metal's own oxide, were 92% (0.23 eV) off in r²SCAN, which misses that bar, though the sources themselves scatter by 0.1 to 0.3 eV. The shifts of metal–metal bonds in GaSe and InSe had the right sign and were 33% too small, but are too few for a test. No shift at a vacancy or a hydride was checked."], "members": [{"note": "Its form lies over another that a wider search found at its site.", "r²SCAN": -0.05, "LAK": -0.06, "HSE06": -0.07}, {"member": "cell 2, site 159, In 15 (4 O)", "note": "Its form leaves a lasting rearrangement of the film.", "r²SCAN": 0.49, "LAK": 0.47}, {"member": "cell 3, site 121, from a later search, In 11 (5 O)", "r²SCAN": 0.2, "LAK": 0.2}, {"note": "Its form leaves a lasting rearrangement of the film.", "r²SCAN": -0.15, "LAK": -0.2, "HSE06": -0.15}, {"member": "cell 3, site 88, In 5 (5 O)", "r²SCAN": 0.05, "LAK": 0.02, "HSE06": 0.06}, {"member": "cell 4, site 100, In 13 (5 O)", "note": "Its form leaves a lasting rearrangement of the film. Its form lies over another that a wider search found at its site.", "LAK": 0.61, "HSE06": 0.64}, {"member": "cell 4, site 116, In 18 (5 O)", "note": "Its form leaves a lasting rearrangement of the film.", "r²SCAN": 0.03, "LAK": 0.03, "HSE06": 0.04}, {"member": "cell 4, site 93, In 6 (5 O)", "note": "Its form leaves a lasting rearrangement of the film.", "r²SCAN": 0.4, "LAK": 0.4}, {"member": "cell 5, site 80, In 23 (5 O)", "note": "Its form leaves a lasting rearrangement of the film.", "r²SCAN": 0.41, "HSE06": 0.42}, {"member": "cell 5, site 87, from a later search, In 15 (5 O)", "LAK": -0.2, "HSE06": -0.16}, {"member": "cell 5, site 92, In 21 (5 O)", "r²SCAN": -0.05, "LAK": -0.06, "HSE06": -0.05}, {"member": "cell 6, site 135, In 16 (5 O)", "r²SCAN": 0.1, "LAK": 0.09, "HSE06": 0.13}, {"note": "Its form lies over another that a wider search found at its site.", "LAK": 0.65, "HSE06": 0.67}, {"note": "Its form leaves a lasting rearrangement of the film. Its form lies over another that a wider search found at its site.", "LAK": 0.6}, {"member": "cell 8, site 115, In 19 (5 O)", "note": "Its form leaves a lasting rearrangement of the film.", "r²SCAN": 0.61, "LAK": 0.59, "HSE06": 0.67}, {"member": "cell 8, site 95, In 19 (6 O)", "r²SCAN": 0.28, "LAK": 0.27, "HSE06": 0.28}]}]}